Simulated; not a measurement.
{"formula": "Ba2ScRhO6", "space_group": "Fm-3m", "property": "optical response and colour of a metal", "method": {"name": "r²SCAN", "program": "dft", "known_error": "In our tests on 21 metals, its reflectance near 633 nm missed the measured one by 4 percentage points in the median, but by 19 to 28 in copper, TiN and AuAl₂, and in an earlier test by 38 in VN."}, "notes": ["The spectrum is that of independent particles, without local fields or spin–orbit coupling. The free electrons' damping isn't calculated, but taken as 0.1 eV. The transitions between bands are smeared by 0.1 eV, and their lifetimes, which would smooth peaks and dips, are left out.", "A reflectance is a flat surface's at normal incidence, and the colour is that of its mirror reflection in daylight. They and ε are means over polarisations. The film is free-standing and has that mean ε, and the sunlight is AM1.5G. The sphere is far smaller than the wavelength, and a value for a range is a mean over photon energy. The dip is the lowest clear local minimum from 390 to 750 nm, and its place is only rough.", "These are the figures of the magnetic order that is given, and can change much with that order. The plasma energy and colour can be far off if the moments are false.", "The lowest plasmon is taken as the first energy at which ε₁ rises through zero with an ε₂ under 2, or under 5 if that zero is sharp. The strongest peak of energy loss can lie far higher.", "The remaining notes are on the crystal's structure and ground state.", "Without a U, r²SCAN can turn an insulating oxide or halide with moments into a metal.", "r²SCAN can give a metal moments that are too large, or that the real one lacks, and can choose the wrong order."], "caution": "The crystal's structure or ground state is in some doubt; see the notes after the results.", "values": {"unscreened_plasma_energy_of_free_electrons_eV": 1.72, "lowest_plasmon_eV": 0.82, "interband_onset_eV": null, "width_of_clear_window_above_plasmon_eV": 0.29, "reflectance_percent": {"450 nm": 13, "550 nm": 9, "633 nm": 24, "650 nm": 26}, "permittivity_at_633_nm": {"ε1": 1.5, "ε2": 4.6}, "dip_in_reflectance": {"wavelength_nm": 530, "reflectance_percent": 7}, "interband_ε2": {"0.5 eV": 2.1, "0.75 eV": 0.33, "1 eV": 0.42, "1.25 eV": 2.4, "1.5 eV": 3.9, "2 eV": 3.9, "3 eV": 1.1, "5 eV": 4.2}, "colour_CIELAB": {"L*": 41, "a*": 24, "b*": 0, "C*": 24}, "sunlight_absorbed_by_an_opaque_piece_percent": 78, "daylight_through_a_10_nm_film_percent": 81, "absorption_of_a_small_sphere_in_water_um2_per_um3": {"400 to 700 nm": 9.8, "700 to 1350 nm": 4.9}, "mean_interband_ε2_from_800_to_2500_nm": 1.6}, "structure": {"cell": {"a": 8.126}, "sites": [["Ba", "8c", 0.25, 0.25, 0.25], ["Sc", "4a", 0, 0, 0], ["Rh", "4b", 0.5, 0.5, 0.5], ["O", "24e", 0.2579, 0, 0]], "relaxed_in": "r²SCAN", "starting_structure": "a calculated one from the Alexandria database"}, "ground_state": {"method": "r²SCAN", "program": "dft", "energy_above_hull_meV_per_atom": 0, "magnetic_order": "ferromagnetic"}, "notes_on_the_results": {"notes": ["With the transitions between bands, the lowest plasmon lies at 0.82 eV, where the mean ε₁ rises through zero and ε₂, with the free electrons' part, is 0.80.", "Up to 8 eV, the mean ε₂ of the transitions between bands has local peaks of 6.4 at 1.8 eV, 1.1 at 2.9 eV, 5.1 at 4.8 eV and 7.7 at 6.2 eV. It is already over 1 at 0.3 eV, the lowest energy that is looked at, so no onset is given. But it falls under 1 higher up. Counting only energies below 5 eV, it stays there longest from 0.59 eV, and that stretch ends at 1.10 eV. It stays under 1 from the plasmon up to 1.10 eV, which is a clear window of 0.29 eV.", "Between 0.5 and 5 eV, a small sphere of it in water absorbs with its most prominent peak at 0.69 eV, where its cross-section for each volume is 55 μm² per μm³ and ε is −3.5 + 1.4i. The sphere's plasmon needs ε₁ near −3.5 and a small ε₂.", "The remaining notes are on the crystal's structure and ground state.", "The Rh ions lie on a symmetry axis and, by a rough count from the net moment, may have their d level partly filled. Uniform strains that split it led to no clearly lower state, but no run started from a Jahn–Teller distortion that alternates from ion to ion. So r²SCAN could have missed a gap that needs such a distortion, or an order of the orbitals or charges.", "The ground state leaves out spin–orbit coupling, which is strong on Rh, and can change or remove the moments, and with them the order and any gap."]}, "run_times": {"this_property": ["r²SCAN single point with independent-particle optics (10 atoms, 1,024 k-points, 63 empty bands, k·p interpolation between the k-points, spin-polarised): 35 min on 4 vCPUs (AMD EPYC)."]}}